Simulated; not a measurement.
{"formula": "K3VO2(SO4)2", "space_group": "P2_1", "property": "Pockels effect", "method": {"name": "r²SCAN perturbation theory for χ⁽²⁾, the Raman tensors, the Born charges and the vibrations at Γ, in a clamped cell at 0 K and at low optical frequency", "program": "The DFT code, with our own scripts for combining those by Veithen, Gonze and Ghosez's formula", "known_error": "In our tests on ten bulk crystals with gaps over 1.5 eV in r²SCAN, a main entry was typically 16% from the measured one and 0.6 to 1.3 times it, but three or four times off against films of AlN and GaN, and other entries were rougher."}, "notes": ["r is in Voigt's notation, with x along a, y along b and z normal to both. Symmetry gives the entries that aren't listed, and all change sign in the inverted crystal.", "Each largest value is over all polarisations of the light and directions of the field. The field's sense, which isn't given, is the one that makes r positive, and its parts' signs follow that.", "A field E changes the refractive index n by −n³rE/2.", "The electrons' and the ions' parts are given for the six largest entries only.", "The remaining notes are on the crystal's structure and ground state.", "In a chromate or an alkali metal's vanadate, the gap in r²SCAN can be too wide, as four were by 15 to 23% in our tests."], "structure": {"cell": {"a": 7.369, "b": 7.23, "c": 10.007, "beta": 104.27}, "sites": [["K", "2a", 0.0128, 0, 0.2333], ["K", "2a", 0.2856, 0.5651, 0.4508], ["K", "2a", 0.4157, 0.2628, 0.0901], ["V", "2a", 0.2497, -0.0112, 0.6462], ["S", "2a", 0.0525, 0.9662, 0.8452], ["S", "2a", 0.4642, 0.2995, 0.7537], ["O", "2a", 0.0572, 0.1334, 0.7586], ["O", "2a", 0.0788, 0.9517, 0.5121], ["O", "2a", 0.1198, 0.0033, 0.9912], ["O", "2a", 0.1294, 0.3751, 0.1923], ["O", "2a", 0.1938, 0.8403, 0.7964], ["O", "2a", 0.3268, 0.2379, 0.6162], ["O", "2a", 0.3611, 0.8499, 0.2794], ["O", "2a", 0.3783, 0.4535, 0.81], ["O", "2a", 0.4224, 0.8598, 0.6267], ["O", "2a", 0.4768, 0.1321, 0.8406]], "relaxed_in": "r²SCAN", "starting_structure": "a calculated one from the Materials Project"}, "values": {"largest_r_pm_per_V": 2.76, "largest_n3r_pm_per_V": 9.61, "largest_n3r_over_the_permittivity_along_the_field_pm_per_V": 1.81, "of_the_largest_r": {"light_polarised": "along b", "field": "along b", "electrons_part_pm_per_V": 1.85, "ions_part_pm_per_V": 0.91, "clamped_permittivity_along_the_field": 5.3, "vibrations_that_give_most": [{"frequency_cm-1": 44, "part_pm_per_V": 0.52, "kinetic_energy": "47% on O, 28% on K and 17% on V"}, {"frequency_cm-1": 86, "part_pm_per_V": -0.48, "kinetic_energy": "54% on O and 38% on K"}, {"frequency_cm-1": 148, "part_pm_per_V": 0.41, "kinetic_energy": "73% on K and 22% on O"}]}, "r_pm_per_V": {"r22": -2.76, "r32": 0.49, "r41": 0.37, "r63": -0.36, "r43": 0.32, "r52": -0.28, "r12": -0.1, "r61": -0.01}, "electrons_parts_pm_per_V": {"r22": -1.85, "r32": 0.04, "r41": -0.31, "r63": -0.29, "r43": 0.04, "r52": -0.3}, "ions_parts_pm_per_V": {"r22": -0.91, "r32": 0.46, "r41": 0.68, "r63": -0.06, "r43": 0.28, "r52": 0.02}, "refractive_indices_for_light_polarised": {"at θ = 11° from z and φ = 0° from x": 1.515, "along b": 1.516, "at θ = 79° from z and φ = 180° from x": 1.554}}, "ground_state": {"method": "r²SCAN", "program": "dft", "energy_above_hull_meV_per_atom": 7, "magnetic_order": "none"}, "notes_on_the_results": {"notes": ["The electrons' response keeps r²SCAN's own gap, which is about 3.9 eV on its k-mesh, though a mesh can miss the band edges. The cell is clamped, as above its acoustic resonances, so the part that a piezoelectric strain adds is left out.", "An assumed error of 0.06 eV/Å² in the force constants could change the largest r by about 0.33 pm/V.", "The product n³r is largest for about the same light and field as r.", "The ratio of n³r to the clamped permittivity along the field is largest for about the same light and field as r."]}, "run_times": {"this_property": ["r²SCAN DFPT Raman tensors and χ⁽²⁾ with their ground state (32 atoms, 18 k-points, further k-points of its own for the field's response): 62 s on 16 vCPUs (AMD EPYC).", "r²SCAN DFPT Γ-point phonons, permittivity and Born charges with their ground state (32 atoms, 24 k-points, further k-points of its own for the field's response): 2.2 min on 16 vCPUs (AMD EPYC).", "Together these used 51 vCPU-minutes."]}}